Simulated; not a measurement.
{"formula": "Ca2Y3Se6", "space_group": "C2/m", "property": "plasma frequency and Fermi velocity", "method": {"name": "r²SCAN+rVV10", "program": "The DFT code and BoltzTraP2 26.3.1", "known_error": "In our tests on 28 metals, its plasma frequencies missed the measured ones by 13% in the median and were mostly too high, most of all in the magnets Fe and FeSn, at 1.7 and 2.6 times the measured."}, "notes": ["BoltzTraP2 interpolated the bands from 214 irreducible k-points. The sums over the Fermi surface are at 300 K, without spin–orbit coupling. The plasma frequency is Drude's, unscreened. All electrons are taken to have one mean free path λ, which isn't calculated. Correlations that make electrons heavier are left out."], "structure": {"cell": {"a": 7.057, "b": 12.215, "c": 7.166, "beta": 109.07}, "sites": [["Ca", "4g", 0, 0.1672, 0], ["Y", "2c", 0, 0, 0.5], ["Y", "4h", 0, 0.3348, 0.5], ["Se", "4i", 0.2516, 0, 0.2558], ["Se", "8j", 0.2466, 0.1671, 0.7422]], "relaxed_in": "r²SCAN+rVV10", "starting_structure": "a calculated one from the Alexandria database"}, "values": {"plasma_frequency_eV": 2.75, "rms_fermi_velocity_1e5_m_per_s": 5.64, "resistivity_times_mean_free_path_1e-16_ohm_m2": 37.4, "lowest_plasma_frequency_eV": 2.45, "highest_plasma_frequency_eV": 2.92, "resistivity_times_mean_free_path_along_best_axis_1e-16_ohm_m2": 33.3, "resistivity_times_mean_free_path_along_worst_axis_1e-16_ohm_m2": 45.0}, "ground_state": {"method": "r²SCAN+rVV10", "program": "dft", "energy_above_hull_meV_per_atom": 3, "magnetic_order": "none"}, "notes_on_the_results": {"notes": ["The plasma frequency is 2.92 eV at 2° from the normal to the bc plane, 2.86 along b and 2.45 at 2° from c, with a root mean square of 2.75. On their own k-mesh, these sums have 0.24 states per eV and atom at the Fermi level.", "The resistivity times λ is 33.3 × 10⁻¹⁶ Ω m² at 4° from the normal to the bc plane, 35.7 along b and 45.0 at 4° from c, with a harmonic mean of 37.4."]}, "run_times": {"this_property": ["r²SCAN+rVV10 single point with band energies, 3 runs (11 atoms, 180 k-points): from 14 s (bands at 84 k-points) to 24 s (bands at 320 k-points) on 16 vCPUs (AMD EPYC), summing to 57 s.", "BoltzTraP2, band interpolation and Boltzmann transport, 2 runs (11 atoms, 3 bands): 3 s (84 irreducible k-points) and 3 s (214 irreducible k-points) on 4 vCPUs (AMD EPYC).", "Together these used 16 vCPU-minutes."]}}